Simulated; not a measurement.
{"formula": "V4InAlN2", "space_group": "P-6m2", "property": "plasma frequency and Fermi velocity", "method": {"name": "r²SCAN", "program": "The DFT code and BoltzTraP2 26.3.1", "known_error": "In our tests on 28 metals, its plasma frequencies missed the measured ones by 13% in the median and were mostly too high, most of all in the magnets Fe and FeSn, at 1.7 and 2.6 times the measured."}, "notes": ["BoltzTraP2 interpolated the bands from 468 irreducible k-points. The sums over the Fermi surface are at 300 K, without spin–orbit coupling, averaged over magnetic domains. The plasma frequency is Drude's, unscreened. All electrons are taken to have one mean free path λ, which isn't calculated. Correlations that make electrons heavier are left out.", "These are the figures of the magnetic order that is given, and can change much with that order.", "The remaining notes are on the crystal's structure and ground state.", "r²SCAN can give a metal moments that are too large, or that the real one lacks, and can choose the wrong order."], "caution": "The crystal's structure or ground state is in some doubt; see the notes after the results.", "structure": {"cell": {"a": 2.923, "c": 13.467}, "sites": [["V", "2g", 0, 0, 0.3397], ["V", "2h", "1/3", "2/3", 0.1753], ["In", "1a", 0, 0, 0], ["Al", "1d", "1/3", "2/3", 0.5], ["N", "2i", "2/3", "1/3", 0.257]], "relaxed_in": "r²SCAN", "starting_structure": "a calculated one from the Open Quantum Materials Database"}, "values": {"plasma_frequency_eV": 2.52, "rms_fermi_velocity_1e5_m_per_s": 2.41, "resistivity_times_mean_free_path_1e-16_ohm_m2": 20.3, "lowest_plasma_frequency_eV": 1.14, "highest_plasma_frequency_eV": 2.98, "resistivity_times_mean_free_path_along_best_axis_1e-16_ohm_m2": 15.2, "resistivity_times_mean_free_path_along_worst_axis_1e-16_ohm_m2": 60.6}, "ground_state": {"method": "r²SCAN", "program": "dft", "energy_above_hull_meV_per_atom": 95, "magnetic_order": "antiferromagnetic"}, "notes_on_the_results": {"notes": ["The plasma frequency is 2.98 eV in the ab plane and 1.14 along c, with a root mean square of 2.52. On their own k-mesh, these sums have 0.52 states per eV and atom at the Fermi level.", "The resistivity times λ is 15.2 × 10⁻¹⁶ Ω m² in the ab plane and 60.6 along c, with a harmonic mean of 20.3.", "The remaining notes are on the crystal's structure and ground state.", "In its magnetic order, a distortion strains the crystal by up to 0.3% and shifts atoms by up to 0.03 Å, which is averaged out in the structure that is given."]}, "run_times": {"this_property": ["r²SCAN single point with band energies, 5 runs (16 atoms, 600 k-points, spin-polarised): from 52 s (bands at 198 k-points) to 2.2 min (bands at 320 k-points) on 16 vCPUs, summing to 7.5 min.", "BoltzTraP2, band interpolation and Boltzmann transport, 3 runs (16 atoms, 18 bands): from 4 s (82 irreducible k-points) to 6 s (468 irreducible k-points) on 4 vCPUs (AMD EPYC), summing to 15 s.", "Together these used 2.0 vCPU-hours."]}}